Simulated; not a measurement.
{"formula": "TaNi4Al3", "space_group": "R-3m", "property": "relaxed structure and formation energy", "method": {"name": "r²SCAN", "program": "dft", "known_error": "On alloys and other crystals with few anions or none in our tests, it missed measured formation enthalpies by 0.05 eV per atom and volumes by 1.5% on average. Its competing phases and elements may have used one too. Put on one zero, their energies agreed within 0.13 meV per atom in nine of ten, but about one magnetic run in fifty ended in another state."}, "notes": ["A learned potential took the relaxation's first steps, and DFT finished it. No distortion of lower symmetry was looked for, except any that an order of spins or orbitals brings, so the crystal may be unstable against one.", "The values with spin–orbit coupling rest on a further run, with no atom moved. All the others leave it out.", "The hull is built from a list of measured and predicted phases of these elements, in the same method. Most of those were relaxed by a learned potential and then loosely by DFT, which in a few left the potential's cell as it was.", "In our tests the cohesive energies of 22 transition metals missed by 0.4 eV per atom on average, and a compound carries its elements' errors in proportion.", "The states at the Fermi level are averaged over about 0.1 eV.", "A label such as Ni1 counts that element's sites, in the structure's order.", "The formation energy is relative to bcc Ta, ferromagnetic fcc Ni and fcc Al.", "Our list of phases has no other structure of this formula, so none was compared."], "values": {"formation_energy_eV_per_atom": -0.536, "energy_above_hull_meV_per_atom": 46, "cohesive_energy_eV_per_atom": 5.2, "band_gap_eV": 0.0, "states_at_fermi_level_per_eV_per_atom": 0.51, "unenhanced_sommerfeld_coefficient_mJ_per_K2_per_mol_of_atoms": 1.2, "density_g_per_cm3": 8.25, "volume_Å3_per_atom": 12.49, "magnetic_order": "none", "formation_energy_with_spin_orbit_eV_per_atom": -0.537, "band_gap_with_spin_orbit_eV": 0.0, "states_at_fermi_level_with_spin_orbit_per_eV_per_atom": 0.5, "dimensions_of_bonding": 3, "is_polar": false, "nearest_neighbours_Å": {"Ni–Al": 2.5, "Ta–Ni": 2.54}, "neighbours": {"Ta": "8 Ni (6 at 2.54 and 2 at 2.55 Å) and 6 Al at 2.95 Å", "Ni1": "7 Al (3 at 2.51, 1 at 2.52 and 3 at 2.53 Å), 1 Ta at 2.55 Å and 6 Ni (3 at 2.89 and 3 at 2.93 Å)", "Ni2": "5 Al (1 at 2.50, 3 at 2.52 and 1 at 2.65 Å), 3 Ta at 2.54 Å and 6 Ni (3 at 2.89 and 3 at 2.99 Å)", "Al1": "8 Ni (2 at 2.50 and 6 at 2.53 Å) and 6 Al at 2.90 Å", "Al2": "8 Ni (3 at 2.51, 4 at 2.52 and 1 at 2.65 Å), 3 Al at 2.90 Å and 3 Ta at 2.95 Å"}, "lowest_mixture_of_other_formulas": [{"formula": "NiAl", "space_group": "Pm-3m", "share_of_atoms": 0.5, "formation_energy_eV_per_atom": -0.676, "structure_is_from": "the Materials Project"}, {"formula": "Ni2TaAl", "space_group": "P6_3/mmc", "share_of_atoms": 0.5, "formation_energy_eV_per_atom": -0.488, "structure_is_from": "Alexandria"}], "energy_above_that_mixture_meV_per_atom": 46}, "structure": {"cell": {"a": 4.117, "c": 20.427}, "sites": [["Ta", "3a", 0, 0, 0], ["Ni", "6c", 0, 0, 0.1249], ["Ni", "6c", 0, 0, 0.3777], ["Al", "3b", 0, 0, 0.5], ["Al", "6c", 0, 0, 0.2482]], "relaxed_in": "r²SCAN", "before_relaxation": {"source": "a calculated one from the Alexandria database", "space_group": "R-3m", "cell": {"a": 4.149, "c": 20.65}, "sites": [["Ta", "3a", 0, 0, 0], ["Ni", "6c", 0, 0, 0.125], ["Ni", "6c", 0, 0, 0.3786], ["Al", "3b", 0, 0, 0.5], ["Al", "6c", 0, 0, 0.2488]]}}, "notes_on_the_results": {"notes": ["The relaxed crystal is itself among the listed phases, one from Alexandria.", "No lower state came from starting with parallel or opposed spins."]}, "run_times": {"relaxation_and_ground_state": ["The learned potential PET-OMat, first guess at the structure, which DFT may not use (8 atoms): 9 s on 4 vCPUs (Intel Xeon).", "r²SCAN single point, 9 runs: from 7 s (8 atoms, 392 k-points, light settings) to 31 s (16 atoms, 196 k-points, spin-polarised, light settings) on 4 vCPUs (AMD EPYC), summing to 2.2 min.", "r²SCAN single point, 2 runs (16 atoms, 196 k-points, spin-polarised, light settings): 14 s each on 16 vCPUs (AMD EPYC).", "r²SCAN relaxation (8 atoms, 392 k-points, 6 steps): 12 s on 4 vCPUs (AMD EPYC).", "r²SCAN single point with band energies (8 atoms, 500 k-points, bands at 213 k-points): 17 s on 4 vCPUs (AMD EPYC).", "r²SCAN single point with density of states (8 atoms, 196 k-points, 1,568-point k-mesh for the density of states): 15 s on 4 vCPUs (AMD EPYC).", "r²SCAN+SOC single point with density of states (8 atoms, 196 k-points, 1,568-point k-mesh for the density of states): 13 s on 16 vCPUs (AMD EPYC).", "Together these used 23 vCPU-minutes."]}}